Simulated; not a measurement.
{"formula": "Zr3CuC", "space_group": "Cmcm", "property": "orbital make-up of the electronic states", "method": {"name": "r²SCAN, with Löwdin's projections of the states", "program": "our DFT code", "known_error": "In our tests on 61 crystals, our DFT code and VASP agreed within 0.05 eV on a centre and 1 point on a share nine times in ten, but another choice of orbitals often changes a share by 10 to 60% of itself, and typically moves a centre by 0.1 eV, or by 0.3 for an early metal's d and 0.7 for a metal's p."}, "notes": ["Our DFT code projects the states on free atoms' orbitals, made orthogonal by Löwdin's method, and our own script averages over energy, so counts and shares are approximate.", "A shell's centre is the mean energy of the middle 80% of its filled states, over all its element's atoms, and its marks are the means around their 10% and 90% points. Its count includes its share of the bonds, so a formally empty shell has one too.", "Energies are from the Fermi level, and states are counted down to −12 eV, or −17 for Zr 4d and C 2p. A shell may have gaps between its marks, so its centre is a mean and needn't be a level. Weight in a distant band can pull a mark far out, and the centre too.", "Densities of states are of both spins, and are converged to about 5%, except beside narrow peaks and in dips. Those at the Fermi level are averaged over about 0.1 eV, so beside a steep edge they take in its tail.", "The rest of the states lies in shells that aren't named, such as most elements' outer s, or in no orbital, as between the atoms. Most metals' empty p shells aren't projected on, so their neighbours' counts and shares take in part of that weight."], "values": {"filled_shells": {"Zr 4d": {"electrons_per_atom": 3.0, "centre_eV": -1.94, "lower_mark_eV": -5.2, "upper_mark_eV": -0.4}, "Cu 3d": {"electrons_per_atom": 9.6, "centre_eV": -3.45, "lower_mark_eV": -3.8, "upper_mark_eV": -2.9}, "C 2p": {"electrons_per_atom": 3.3, "centre_eV": -2.98, "lower_mark_eV": -4.4, "upper_mark_eV": -1.6}}, "states_at_the_fermi_level_per_eV_per_atom": 0.49, "mean_states_per_eV_per_atom_in_ranges_from_the_fermi_level": {"−1.5 to 0 eV": 0.84, "−0.3 to 0 eV": 0.55, "0 to 0.3 eV": 0.56, "0 to 1.5 eV": 0.63}, "shares_at_the_fermi_level_percent": {"Zr 4d": 77, "Cu 3d": 4, "C 2p": 3, "the rest": 16}, "states_at_the_fermi_level_per_eV_per_atom_of_its_element": {"Zr 4d": 0.63, "Cu 3d": 0.11, "C 2p": 0.069}}, "structure": {"cell": {"a": 3.367, "b": 11.394, "c": 8.959}, "sites": [["Zr", "4c", 0, 0.0614, 0.25], ["Zr", "8f", 0, 0.3714, 0.0592], ["Cu", "4c", 0, 0.7506, 0.25], ["C", "4a", 0, 0, 0]], "relaxed_in": "r²SCAN", "starting_structure": "a calculated one from the Open Quantum Materials Database"}, "ground_state": {"method": "r²SCAN", "program": "our DFT code", "energy_above_hull_meV_per_atom": 0, "magnetic_order": "none"}, "notes_on_the_results": {"notes": ["Within 1.5 eV of the Fermi level the density of states, per eV and atom and averaged over about 0.1 eV, is highest (1.10) at −0.55 eV. It stays above half of that from −1.53 to −0.12 eV, which reaches beyond those 1.5 eV. Within 1.5 eV of the Fermi level it is lowest (0.49) at the Fermi level."]}, "run_times": {"this_property": ["Our DFT code, r²SCAN single point with density of states (10 atoms, 484 k-points, 3,200-point k-mesh for the density of states): 44 s on 16 vCPUs (AMD EPYC)."]}}